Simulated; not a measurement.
{"formula": "WSeS", "space_group": "P-3m1", "property": "point defect", "of": {"defect": "interstitial H"}, "method": {"name": "DD-RSH-CAM supercell at one k-point, with the atoms held where r²SCAN+rVV10 left them after a search in PBEsol, and corrected for its size", "program": "VASP 6.6.1, with our DFT code for the band gap and the permittivities, and pydefect 0.10.1 for the correction", "known_error": "This sort of defect wasn't checked systematically, but donors' levels deeper than 0.1 eV were 0.4 eV from measured ones on average, and anion vacancies' 0.2 eV."}, "notes": ["Charges from +1 to −1 were calculated, in a supercell of 54 atoms whose images lie 9.7 Å apart. There, at one mean-value k-point, away from Γ, VASP relaxed twelve defect structures with PBEsol, and then, with r²SCAN+rVV10, the best at each charge that the defect held. A relaxation stops, often at its first step in the second functional, once it is predicted to gain under 4 meV more in the first or 8 meV in the second, and that gain is counted. One that runs out of steps may have up to 50 meV left. The size correction (after Kumagai and Oba) uses a static permittivity of 5.9 to 14.1 by axis.", "Only its likeliest places were calculated, so a lower one may have been missed. Only the nearest neighbours are listed, so longer bonds may be left out."], "caution": "Some of these results are doubtful; see the notes after them.", "structure": {"cell": {"a": 3.234, "c": 12.83}, "sites": [["W", "2d", "1/3", "2/3", 0.2402], ["Se", "2d", "1/3", "2/3", 0.6274], ["S", "2d", "1/3", "2/3", 0.879]], "relaxed_in": "r²SCAN+rVV10", "starting_structure": "a calculated one from the Materials Project"}, "values": {"host_band_gap_eV": 1.4, "stable_charges": [1, 0, -1], "transition_levels": [{"charges": "+1/0", "above_valence_band_eV": 1.09, "below_conduction_band_eV": 0.31}, {"charges": "0/-1", "above_valence_band_eV": 1.25, "below_conduction_band_eV": 0.15}]}, "ground_state": {"method": "r²SCAN+rVV10", "program": "our DFT code", "energy_above_hull_meV_per_atom": 11, "magnetic_order": "none"}, "notes_on_the_results": {"notes": ["VASP then ran DD-RSH-CAM on four of the defect's structures and on the perfect cell, with the atoms held. Those are the states that were stable in r²SCAN or might become so, and the hybrid hasn't tested any other charge. The valence-band top is the perfect cell's highest level, moved by r²SCAN's step from its k-point to the true top, and the gap of 1.4 eV is DD-RSH-CAM's by our DFT code. These values leave out spin–orbit coupling, which narrows the ground state's gap by 0.05 eV. DD-RSH-CAM's share of exact exchange falls from 100% at short range to 9% at long range, which is the inverse of the crystal's electronic permittivity, and is half way between at 0.4 Å. Where a band edge is made of d levels whose shell isn't full, DD-RSH-CAM's gap can be far too wide: by 1 to 3 eV in the monoxides from MnO to NiO (Liu et al., 2020, J. Phys.: Condens. Matter 32, 015502). In our tests it is 0.7 eV too wide in TiO₂, whose shell is empty, and in LiCoO₂, whose cobalt has no moment, it is 6.5 eV where HSE06 gives 4.2.", "As the Fermi level rises through the gap, the defect's charge goes from +1 to 0, then −1. (+1/0) lies 1.09 eV above the valence-band top and 0.31 eV below the conduction-band bottom. (0/−1) lies 1.25 eV above the valence-band top and 0.15 eV below the conduction-band bottom.", "Counting from the valence-band top, the study from r²SCAN+rVV10's energies, in HSE06's gap of 1.4 eV, has (+1/0) at 0.96 eV; (0/−1) unsettled at 1.21 eV. That puts (+1/0) 0.43 eV below HSE06's conduction-band bottom. That study's energy at a charge of 0 isn't plain r²SCAN's, whose self-interaction tends to spread a carrier. The trapped electron's energy is taken from its orbital, as calculated in the same structure without that carrier. Not all of that study's levels are settled.", "At a charge of +1, it has 3 W at 1.87 to 1.90 Å. At a charge of 0, with one unpaired electron and 60% of the atoms' spin on one W, it has 3 W at 1.86 to 2.06 Å. At a charge of −1, it has 6 Se at 2.43 to 2.50 Å.", "With self-interaction taken out, the study in r²SCAN traps an electron 0.43 eV from the conduction-band bottom, at a charge of 0. Methods can differ by half an eV or more on such a carrier, even on one structure.", "The charge 0 is stable by only 0.08 eV, which is within this method's error, so it may not be stable at all.", "The remaining notes are on the crystal's structure and ground state.", "Only estimates put some other structures of this formula higher, so one may still be lower. They rest on stored DFT results in VASP's r²SCAN+rVV10, shifted by a fit to the scale of our DFT code's r²SCAN+rVV10. Only the shift depends on structures that a learned potential relaxed.", "At its size, the gap in r²SCAN+rVV10 is typically 20 to 40% too narrow, by our tests, and can be under half the real one."]}, "run_times": {"this_property": ["Our DFT code, r²SCAN DFPT permittivity and Born charges with their ground state (6 atoms, 225 k-points, further k-points of its own for the field's response): 11 s on 16 vCPUs (AMD EPYC).", "Our DFT code, RPA@r²SCAN dielectric matrix at one q-point with its ground state (6 atoms, 9 k-points, 1,043 empty bands, 150 eV screening cutoff): 8 s on 16 vCPUs (AMD EPYC).", "Our DFT code, DD-RSH-CAM single point, 2 runs (6 atoms, 225 k-points): 32 to 40 s each on 16 vCPUs (AMD EPYC).", "Our DFT code, DD-RSH-CAM's screened stand-in single point with band energies (6 atoms, 225 k-points, bands at 3 k-points): 79 s on 16 vCPUs (AMD EPYC).", "Our DFT code, r²SCAN single point, 2 runs (6 atoms): 6 s (98 k-points) and 8 s (432 k-points) on 4 vCPUs (AMD EPYC).", "Our DFT code, r²SCAN single point with band energies, 4 runs (6 atoms): from 5 s (225 k-points, bands at 4 k-points) to 11 s (98 k-points, bands at 96 k-points) on 4 vCPUs (AMD EPYC), summing to 30 s.", "Our DFT code, HSE06 single point with band energies (6 atoms, 225 k-points, bands at 4 k-points): 71 s on 16 vCPUs (Intel Xeon).", "Our DFT code, r²SCAN DFPT Γ-point phonons, permittivity and Born charges with their ground state (6 atoms, 225 k-points, further k-points of its own for the field's response): 32 s on 4 vCPUs (AMD EPYC 9R45).", "pydefect, finite-size charge corrections, 19 runs: 2 to 4 s each on 4 vCPUs, summing to 49 s.", "Its runs, timed or not, include those on the perfect crystal, and the semilocal search for the defect's structures."]}}